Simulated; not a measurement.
{"material": "Ag(001) on PbWO₄(101) (scheelite structure)", "family": "metal films on oxides and halides", "design": {"metal": "Ag(001)", "substrate": "PbWO4(101)"}, "interface": "Ag(001) on PbWO₄(101) (scheelite structure)", "metal_structure": "fcc", "model": "A clean film on a clean face, at 0 K. It is strained to a common cell with at least six of its atoms to a layer, and never to a smaller one or a multiple of that, even where the two lattices match, so it usually meets the face at many different sites. The work of adhesion is the work to part them, or twice the metal's surface energy if that is less. The contact angle follows from it by the Young–Dupré equation.", "method": "r²SCAN+rVV10 with PAW at 450 eV, in the DFT code. The learned potential PET-MAD searched for the face's reconstruction and the film's placing, and DFT relaxed the lowest that it found, with the ceramic's lower half held and the film's outer layers rigid. There is no dipole correction. Each material's crystal and surface energy, and an insulator's band edges, were calculated once beforehand, and aren't among this design's timed runs.", "check_against_measurements": {"summary": "The work of adhesion was compared with published wetting, mostly read at second hand (Harding 1970, Ogino 1973, Li 1992, Gladkikh 2015, and others). Nearly all is of liquid drops, whose works were divided by 0.78, the median ratio of the liquids' measured tensions to the calculated surface energies. On 46 pairs, changes were 0.73 J/m² off, against 0.84 for predicting none, but changes of substrate alone were no better than predicting none, and Fe, Co and Ni on silica came out about 1 J/m² too low. So the least change is supported only for a change of metal. A single contact angle, fitted to all pairs, does better, at 0.60. Pairs that reacted in the laboratory were left out, though some are allowed here, such as Ti on MgO. The angle was not scored, and the height and the barrier are unchecked. Three pairs that were found later, on Y₂O₃ and BaTiO₃, were missed by 0.4 to 0.6 J/m², and leave those figures nearly as they are. Only 16 of the listed crystals were compared, so the rest are unchecked, as are films of Sb, Bi and compounds.", "properties": {"work of adhesion": {"bar": "missed, with an error in a change of 0.73 J/m² where at most 0.45 was allowed, and 73% of signs right where 80% were needed", "least_change_taken_as_resolved": "0.8 J/m²"}}, "failed": {"a work of adhesion's change between two substrates": "an error in a change of 0.68 J/m², against a bar of 0.45 and 0.60 for predicting no change"}}, "known_limit": "The work to part is the strained film's, while the metal's surface energy is the unstrained one. The contact angle, the cap on the work of adhesion and any interface energy therefore mix the two, and may be biased where the strain changes the film's area by over 5%, as it does in this cell. The size of that bias wasn't calculated.", "warnings": ["There is no Hubbard U, and no spin unless the metal is a magnet, so electrons that pass to the oxide's cations are poorly described.", "There is no spin–orbit coupling, which weakens the bonds of metallic bismuth, and lowers the conduction edge of a compound of lead or bismuth."], "work_of_adhesion_J_per_m2": 0.51, "work_to_part_J_per_m2": 0.51, "work_to_part_before_sides_relax_J_per_m2": 0.57, "work_to_part_by_PET_MAD_J_per_m2": 0.3, "given_back_as_sides_relax_J_per_m2": {"film": 0.02, "ceramic": 0.04}, "contact_angle_degrees": 127, "metal_surface_energy_J_per_m2": 1.29, "ceramic_surface_energy_mean_of_both_faces_J_per_m2": 0.5, "first_layer_above_highest_ceramic_atom_angstrom": 2.38, "first_layer_to_nearest_ceramic_atom": {"Ag–Pb": {"least_angstrom": 2.87, "mean_angstrom": 3.64, "film_atoms": 14, "film_atoms_near_the_least": 3, "near_means_within_angstrom": 0.35}, "Ag–O": {"least_angstrom": 2.36, "mean_angstrom": 3.16, "film_atoms": 14, "film_atoms_near_the_least": 2, "near_means_within_angstrom": 0.35}, "Ag–W": {"least_angstrom": 3.68, "mean_angstrom": 4.4, "film_atoms": 14, "film_atoms_near_the_least": 5, "near_means_within_angstrom": 0.35}}, "in_the_top_angstrom_of_a_cell_of_the_bare_face": "3 O and 1 Pb", "area_angstrom2": 107.3, "film_principal_strains": [-0.0244, -0.054], "angle_as_laid_between_film_shortest_in_plane_bond_and_face_shortest_repeat_degrees": 0.0, "k_mesh": [5, 2, 1], "electron_barrier_with_HSE06_edges_eV": 1.7, "ceramic_HSE06_gap_on_its_mesh_eV": 4.36, "barrier_range_over_the_middle_atoms_eV": 0.21, "barrier_definition": "The bulk's HSE06 conduction edge, lined up on the electrostatic potential at the slab's middle atoms, less the slab's r²SCAN+rVV10 Fermi level. The range is the span of those atoms' line-ups. That span is between single sites of a thin, relaxed slab, and isn't the mean's error. In 173 test designs the innermost atoms alone moved the mean by at most about 0.25 eV.", "bulk_HSE06_and_r2SCAN_edges_seconds_on_16_CPUs": 376, "crystals": ["PbWO₄ is indexed in I41/a, with a = 5.452 Å, c = 11.933 Å, as DFT relaxed it. It started from the Crystallography Open Database's entry 9009813, which PET-MAD relaxed first."], "structure_relaxed_by_PET_MAD": {"cell_angstrom": [[2.092, 5.035, 0.0], [-19.218, 5.035, 0.0], [0.0, 0.0, 28.626]], "elements": ["Pb", "Pb", "Pb", "O", "O", "O", "O", "O", "O", "O", "O", "O", "W", "W", "W", "O", "O", "O", "O", "O", "O", "W", "W", "W", "O", "O", "O", "O", "O", "O", "O", "O", "O", "Pb", "Pb", "Pb", "Pb", "Pb", "Pb", "O", "O", "O", "O", "O", "O", "O", "O", "O", "W", "W", "W", "O", "O", "O", "O", "O", "O", "W", "W", "W", "O", "O", "O", "O", "O", "O", "O", "O", "O", "Pb", "Pb", "Pb", "Ag", "Ag", "Ag", "Ag", "Ag", "Ag", "Ag", "Ag", "Ag", "Ag", "Ag", "Ag", "Ag", "Ag", "Ag", "Ag", "Ag", "Ag", "Ag", "Ag", "Ag", "Ag", "Ag", "Ag", "Ag", "Ag", "Ag", "Ag", "Ag", "Ag", "Ag", "Ag", "Ag", "Ag", "Ag", "Ag", "Ag", "Ag", "Ag", "Ag", "Ag", "Ag", "Ag", "Ag", "Ag", "Ag", "Ag", "Ag", "Ag", "Ag", "Ag", "Ag", "Ag", "Ag", "Ag", "Ag"], "positions_angstrom": [[-4.394, 4.64, 5.634], [-11.497, 4.64, 5.634], [-16.508, 9.675, 5.634], [0.214, 3.898, 5.5], [-6.89, 3.898, 5.5], [-13.993, 3.898, 5.5], [-2.516, 3.131, 6.036], [-9.619, 3.131, 6.036], [-14.631, 8.166, 6.036], [-2.346, 5.927, 6.412], [-9.449, 5.927, 6.412], [-16.553, 5.927, 6.412], [-0.858, 3.158, 6.676], [-7.962, 3.158, 6.676], [-12.973, 8.193, 6.676], [-0.282, 1.444, 6.914], [-5.293, 6.478, 6.914], [-12.396, 6.478, 6.914], [-4.953, 3.486, 7.589], [-12.057, 3.486, 7.589], [-17.068, 8.52, 7.589], [-4.372, 1.792, 7.921], [-9.384, 6.827, 7.921], [-16.487, 6.827, 7.921], [-0.746, 4.036, 8.24], [-7.85, 4.036, 8.24], [-14.953, 4.036, 8.24], [-2.745, 1.899, 8.644], [-7.756, 6.934, 8.644], [-14.86, 6.934, 8.644], [-3.301, 5.908, 9.067], [-10.404, 5.908, 9.067], [-17.508, 5.908, 9.067], [-0.826, 0.343, 9.182], [-5.837, 5.378, 9.182], [-12.941, 5.378, 9.182], [-2.199, 3.914, 10.382], [-9.313, 3.916, 10.402], [-14.32, 8.942, 10.332], [-4.783, 3.296, 10.555], [-11.864, 3.262, 10.566], [-16.927, 8.331, 10.538], [-0.36, 2.25, 11.053], [-7.458, 2.284, 11.034], [-12.453, 7.331, 10.927], [-0.214, 5.145, 11.523], [-7.324, 5.15, 11.585], [-14.423, 5.17, 11.354], [-5.809, 2.409, 11.705], [-10.837, 7.436, 11.692], [-17.921, 7.437, 11.708], [-3.139, 5.758, 12.011], [-10.213, 5.772, 12.044], [-17.316, 5.761, 12.022], [-2.729, 2.773, 12.675], [-9.854, 2.759, 12.757], [-14.93, 7.735, 12.662], [-2.213, 1.081, 13.018], [-7.256, 6.098, 13.092], [-14.303, 6.065, 12.897], [1.386, 3.284, 13.248], [-5.709, 3.269, 13.256], [-10.767, 8.384, 13.196], [-0.596, 1.079, 13.776], [-5.621, 6.108, 13.811], [-12.634, 6.185, 13.502], [-1.242, 5.504, 14.25], [-8.355, 5.455, 14.341], [-15.292, 5.273, 14.14], [-3.772, 4.542, 13.964], [-10.933, 4.565, 13.988], [-15.885, 9.562, 13.948], [1.188, 6.012, 16.587], [-1.598, 6.577, 16.557], [-3.961, 8.234, 16.674], [-6.833, 8.91, 16.694], [-9.628, 10.258, 16.816], [-11.653, 12.507, 16.536], [-14.721, 12.339, 16.738], [1.843, 8.673, 16.688], [-1.035, 9.293, 16.813], [-3.438, 10.985, 16.613], [-8.323, 6.578, 16.59], [-10.861, 7.81, 16.685], [-12.702, 10.01, 16.418], [-15.566, 9.73, 16.854], [1.612, 4.207, 18.846], [-1.041, 5.125, 18.921], [-3.588, 6.277, 18.791], [-6.146, 7.413, 18.934], [-8.801, 8.333, 18.813], [-11.373, 9.548, 18.911], [-13.937, 10.561, 18.938], [2.706, 6.71, 18.883], [0.053, 7.607, 18.804], [-2.549, 8.783, 19.022], [-5.101, 9.94, 18.785], [-7.749, 10.856, 18.874], [-10.308, 12.058, 18.962], [-12.931, 13.068, 18.979], [0.835, 5.912, 21.089], [-1.761, 6.991, 21.089], [-4.357, 8.07, 21.089], [-6.953, 9.149, 21.089], [-9.549, 10.228, 21.089], [-12.145, 11.307, 21.089], [-14.741, 12.386, 21.089], [1.882, 8.43, 21.089], [-0.714, 9.509, 21.089], [-3.31, 10.588, 21.089], [-7.999, 6.632, 21.089], [-10.595, 7.71, 21.089], [-13.191, 8.789, 21.089], [-15.787, 9.868, 21.089], [1.61, 4.114, 23.126], [-0.986, 5.193, 23.126], [-3.582, 6.272, 23.126], [-6.178, 7.351, 23.126], [-8.774, 8.43, 23.126], [-11.37, 9.509, 23.126], [-13.966, 10.588, 23.126], [2.656, 6.632, 23.126], [0.06, 7.71, 23.126], [-2.536, 8.789, 23.126], [-5.132, 9.868, 23.126], [-7.728, 10.947, 23.126], [-10.324, 12.026, 23.126], [-12.92, 13.105, 23.126]]}, "structure_relaxed_by_DFT": {"cell_angstrom": [[2.092, 5.035, 0.0], [-19.218, 5.035, 0.0], [0.0, 0.0, 28.626]], "elements": ["Pb", "Pb", "Pb", "O", "O", "O", "O", "O", "O", "O", "O", "O", "W", "W", "W", "O", "O", "O", "O", "O", "O", "W", "W", "W", "O", "O", "O", "O", "O", "O", "O", "O", "O", "Pb", "Pb", "Pb", "Pb", "Pb", "Pb", "O", "O", "O", "O", "O", "O", "O", "O", "O", "W", "W", "W", "O", "O", "O", "O", "O", "O", "W", "W", "W", "O", "O", "O", "O", "O", "O", "O", "O", "O", "Pb", "Pb", "Pb", "Ag", "Ag", "Ag", "Ag", "Ag", "Ag", "Ag", "Ag", "Ag", "Ag", "Ag", "Ag", "Ag", "Ag", "Ag", "Ag", "Ag", "Ag", "Ag", "Ag", "Ag", "Ag", "Ag", "Ag", "Ag", "Ag", "Ag", "Ag", "Ag", "Ag", "Ag", "Ag", "Ag", "Ag", "Ag", "Ag", "Ag", "Ag", "Ag", "Ag", "Ag", "Ag", "Ag", "Ag", "Ag", "Ag", "Ag", "Ag", "Ag", "Ag", "Ag", "Ag", "Ag", "Ag", "Ag", "Ag"], "positions_angstrom": [[-4.394, 4.64, 5.634], [-11.497, 4.64, 5.634], [-16.508, 9.675, 5.634], [0.214, 3.898, 5.5], [-6.89, 3.898, 5.5], [-13.993, 3.898, 5.5], [-2.516, 3.131, 6.036], [-9.619, 3.131, 6.036], [-14.631, 8.166, 6.036], [-2.346, 5.927, 6.412], [-9.449, 5.927, 6.412], [-16.553, 5.927, 6.412], [-0.858, 3.158, 6.676], [-7.962, 3.158, 6.676], [-12.973, 8.193, 6.676], [-0.282, 1.444, 6.914], [-5.293, 6.478, 6.914], [-12.396, 6.478, 6.914], [-4.953, 3.486, 7.589], [-12.057, 3.486, 7.589], [-17.068, 8.52, 7.589], [-4.372, 1.792, 7.921], [-9.384, 6.827, 7.921], [-16.487, 6.827, 7.921], [-0.746, 4.036, 8.24], [-7.85, 4.036, 8.24], [-14.953, 4.036, 8.24], [-2.745, 1.899, 8.644], [-7.756, 6.934, 8.644], [-14.86, 6.934, 8.644], [-3.301, 5.908, 9.067], [-10.404, 5.908, 9.067], [-17.508, 5.908, 9.067], [-0.826, 0.343, 9.182], [-5.837, 5.378, 9.182], [-12.941, 5.378, 9.182], [-2.212, 3.899, 10.402], [-9.312, 3.899, 10.41], [-14.328, 8.93, 10.362], [-4.806, 3.316, 10.52], [-11.888, 3.288, 10.512], [-16.931, 8.346, 10.496], [-0.366, 2.239, 10.976], [-7.466, 2.252, 10.981], [-12.467, 7.303, 10.908], [-0.203, 5.098, 11.425], [-7.311, 5.11, 11.464], [-14.405, 5.128, 11.303], [-5.82, 2.407, 11.671], [-10.837, 7.437, 11.65], [-17.934, 7.439, 11.655], [-3.093, 5.778, 11.968], [-10.183, 5.785, 11.98], [-17.291, 5.78, 11.958], [-2.782, 2.703, 12.628], [-9.872, 2.71, 12.674], [-14.931, 7.7, 12.61], [-2.219, 1.016, 12.948], [-7.232, 6.054, 12.989], [-14.299, 6.03, 12.853], [1.35, 3.29, 13.191], [-5.754, 3.279, 13.213], [-10.782, 8.369, 13.157], [-0.583, 1.077, 13.657], [-5.588, 6.102, 13.674], [-12.639, 6.155, 13.482], [-1.2, 5.361, 14.168], [-8.308, 5.369, 14.225], [-15.31, 5.231, 14.066], [-3.755, 4.524, 13.944], [-10.883, 4.551, 13.951], [-15.893, 9.556, 13.911], [0.994, 5.86, 16.582], [-1.688, 6.824, 16.568], [-4.221, 8.115, 16.612], [-6.923, 9.082, 16.642], [-9.679, 10.252, 16.708], [-11.616, 12.501, 16.412], [-14.605, 12.311, 16.64], [1.928, 8.42, 16.604], [-0.783, 9.392, 16.747], [-3.341, 10.702, 16.62], [-8.126, 6.637, 16.573], [-10.785, 7.755, 16.595], [-12.662, 9.989, 16.348], [-15.603, 9.762, 16.757], [1.631, 4.093, 18.763], [-0.97, 5.12, 18.747], [-3.567, 6.249, 18.772], [-6.166, 7.366, 18.748], [-8.789, 8.391, 18.744], [-11.38, 9.488, 18.803], [-13.923, 10.554, 18.822], [2.704, 6.607, 18.747], [0.085, 7.626, 18.759], [-2.54, 8.762, 18.795], [-5.12, 9.884, 18.752], [-7.739, 10.911, 18.743], [-10.313, 12.003, 18.831], [-12.894, 13.062, 18.842], [0.846, 5.885, 20.937], [-1.75, 6.964, 20.937], [-4.346, 8.042, 20.937], [-6.942, 9.121, 20.937], [-9.538, 10.2, 20.937], [-12.134, 11.279, 20.937], [-14.73, 12.358, 20.937], [1.892, 8.402, 20.937], [-0.704, 9.481, 20.937], [-3.3, 10.56, 20.937], [-7.988, 6.604, 20.937], [-10.584, 7.683, 20.937], [-13.18, 8.762, 20.937], [-15.776, 9.841, 20.937], [1.621, 4.086, 22.974], [-0.975, 5.165, 22.974], [-3.571, 6.244, 22.974], [-6.167, 7.323, 22.974], [-8.763, 8.402, 22.974], [-11.359, 9.481, 22.974], [-13.955, 10.56, 22.974], [2.667, 6.604, 22.974], [0.071, 7.683, 22.974], [-2.525, 8.762, 22.974], [-5.121, 9.841, 22.974], [-7.717, 10.92, 22.974], [-10.313, 11.998, 22.974], [-12.909, 13.077, 22.974]]}, "run_times": ["search of a film's placings with PET-MAD (128 atoms): 162 s on 16 vCPUs (AMD EPYC).", "r²SCAN+rVV10 relaxation of a slab, 5 runs (56 to 128 atoms): 58 to 626 s each on 16 vCPUs (AMD EPYC, Intel Xeon).", "r²SCAN+rVV10 levels of a slab (128 atoms): 145 s on 16 vCPUs (AMD EPYC)."]}